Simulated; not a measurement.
{"formula": "La5NiPb3", "space_group": "P6_3/mcm", "property": "magnetic moments under pressure", "method": {"name": "r²SCAN, from cells of slightly less and more volume with the shape and atoms relaxed, at 0 K", "program": "dft", "known_error": "In our tests of r²SCAN on three strongly magnetic metals, the net moment's fall with pressure was within 12% of the measured one in two of them, but three times too small in YFe₂, and in 29 crystals whose d ln m/d ln V was 1 or more, another meta-GGA found no magnetic order in half, and typically differed by a factor of two in the rest."}, "notes": ["The values leave out spin–orbit coupling."], "caution": "Some of these results are doubtful; see the notes after them.", "values": {"log_moment_slope_with_log_volume": -0.85, "hydrostatic_bulk_modulus_GPa": 48.5}, "structure": {"cell": {"a": 9.609, "c": 7.253}, "sites": [["La", "4d", "1/3", "2/3", 0], ["La", "6g", 0.2369, 0, 0.25], ["Ni", "2b", 0, 0, 0], ["Pb", "6g", 0.5981, 0, 0.25]], "relaxed_in": "r²SCAN", "starting_structure": "a calculated one from the Materials Project"}, "ground_state": {"method": "r²SCAN", "program": "dft", "energy_above_hull_meV_per_atom": 42, "magnetic_order": "ferromagnetic", "kind_of_order_is_decided_in_this_method": false}, "notes_on_the_results": {"notes": ["With 2% less and more volume (steps of 0.02 in ln V), and the shape and atoms relaxed, in the same magnetic order, the pressure changes by +1.01 and −0.93 GPa, which is a bulk modulus of 48.5 GPa. Each 1% of volume changes a by 0.21% and c by 0.57%.", "The integral of the spin density's size, which is 0.11 μB per atom, changes by +1.83% when squeezed and by −1.57% when stretched, so d ln m/d ln V is −0.85. The net moment changes by +0.021 and −0.018 μB per formula unit.", "Its elastic constants didn't settle whether the structure is mechanically stable, and these results are for it with its symmetry kept.", "The remaining notes are on the crystal's structure and ground state.", "The magnetic order is undecided, since the lowest states are too close to rank with confidence. DFT often gives a metal weak moments that the real one lacks, so this one's may not be real."]}, "run_times": {"this_property": ["r²SCAN relaxation in a fixed cell, 5 runs (18 atoms, 175 k-points, spin-polarised): from 38 s (1 step) to 78 s (3 steps) on 16 vCPUs (AMD EPYC), summing to 4.6 min."]}}